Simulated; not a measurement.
{"formula": "CsAgNpCl6", "space_group": "Imma", "property": "magnetic ground state among collinear orders", "method": {"name": "r²SCAN+U (U = 1 eV on Np)", "program": "dft", "known_error": "Our tests don't give its error for the magnetic order of a compound of Np or Pu, and it can choose the wrong order, or give one to a crystal that really has none."}, "notes": ["The moments are spins alone, and a site's is that within a sphere whose radius is about 0.4 of its atom's shortest bond.", "The values with spin–orbit coupling rest on a further run, with no atom moved and the spins started along c. All the others leave it out. A small change in an actinide's spin doesn't show that the coupling matters little.", "The moments on neptunium are the spins alone, without the orbital moment, which opposes the spin and is usually as large or larger. The real moments on neptunium, and their order, may be quite different, or they may vanish."], "caution": "Some of these results are doubtful; see the notes after them.", "structure": {"cell": {"a": 8.611, "b": 10.529, "c": 14.266}, "sites": [["Cs", "4e", 0, 0.25, 0.5653], ["Ag", "4c", 0.25, 0.25, 0.25], ["Np", "4a", 0, 0, 0], ["Cl", "4e", 0, 0.25, 0.0487], ["Cl", "4e", 0, 0.25, 0.3258], ["Cl", "16j", 0.2118, 0.0316, 0.8753]], "relaxed_in": "r²SCAN+U (U = 1 eV on Np)", "starting_structure": "a calculated one from the Alexandria database"}, "values": {"magnetic_order": "ferromagnetic", "kind_of_order_is_decided_in_this_method": false, "net_moment_μB_per_formula_unit": 3.0, "magnetisation_T": 0.11, "site_moments_μB": {"Np": 2.86}, "with_spin_orbit": {"sizes_of_spin_moments_μB": {"Np": 2.72}, "net_spin_moment_μB_per_formula_unit": 2.88}, "without_it_on_the_same_k_points": {"sizes_of_spin_moments_μB": {"Np": 2.86}, "net_spin_moment_μB_per_formula_unit": 3.0}, "list_of_orders": [{"order": "spins opposed in none of the Np–Np pairs at 5.26 Å and all at 8.33 Å", "energy_meV_per_magnetic_atom": -0.5}, {"order": "spins opposed in half of the Np–Np pairs at 5.26 Å and half at 8.33 Å", "energy_meV_per_magnetic_atom": -0.4}, {"order": "spins opposed in all of the Np–Np pairs at 5.26 Å and all at 8.33 Å", "energy_meV_per_magnetic_atom": -0.3}, {"order": "spins opposed in all of the Np–Np pairs at 5.26 Å and none at 8.33 Å", "energy_meV_per_magnetic_atom": -0.3}, {"order": "parallel spins", "energy_meV_per_magnetic_atom": 0}]}, "ground_state": {"method": "r²SCAN+U", "program": "dft", "energy_above_hull_meV_per_atom": 78}, "notes_on_the_results": {"notes": ["By their coarse meshes of k-points, the list's energies can be several meV off.", "The lowest orders that were compared lie within 1 meV per magnetic atom of each other, so in this method the crystal would order only below about 10 K, if at all, unless other pairs of spins couple more strongly.", "The magnetic order is undecided, since the lowest states are too close to rank with confidence. One of them has opposed spins and no net moment, and the values are for another. The pairs that Cl bridges at over 140° are Np–Cl–Np at 5.26 Å (150°).", "This is the lowest state found from eight collinear starts. The list's distances and energies, per Np, are from rougher runs with fewer k-points, on the structure relaxed from parallel spins. With the full k-points, and relaxed only where that promised a gain, the best other state lies within 0.1 meV per Np of it. In the rougher runs, an opposed order at −0.3 meV per Np has a gap in r²SCAN+U that is 0.18 eV wider than parallel spins'. The list leaves out further states, from 0.0 up.", "The electrons with a U may settle in several states, and this is the lowest that a search found in this cell. A run that starts from free atoms' orbitals, with high parallel spins, ends instead in another insulating state. That lies 18 meV per atom above the lowest state that a search of the orbitals finds, with both on a starting guess that a learned potential had relaxed and DFT hadn't."]}}